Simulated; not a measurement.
{"formula": "C8H7N3O3S", "space_group": "P-1", "property": "Bader charges", "method": {"name": "r²SCAN+rVV10, with Bader's analysis of the density", "program": "our DFT code", "known_error": "In our tests on over 100 crystals, our DFT code's and VASP's mean charges of an element differed by 0.01 e in the median, and by about 0.3 e at most, in perchlorates, where our DFT code's match a calculation with all the electrons."}, "notes": ["Sites are numbered by element in the order of the structure's list, and are given only where an element's atoms differ by 0.05 e or more.", "A Bader charge is not an oxidation state: in a salt it's usually smaller, and in an alloy it also counts how the atoms share the space.", "Our own script averages the atoms' charges, and gives any maximum of the density on a bond between two like atoms of a non-metal or metalloid to those atoms.", "The remaining notes are on the crystal's structure and ground state.", "In a crystal of molecules, the gap in r²SCAN+rVV10 was typically 35 to 45% narrower than by G₀W₀ in our tests."], "structure": {"cell": {"a": 6.736, "b": 7.119, "c": 10.071, "alpha": 97.93, "beta": 105.94, "gamma": 100.29}, "sites": [["C", "2i", 0.0688, 0.4315, 0.2018], ["C", "2i", 0.1679, 0.5535, 0.347], ["C", "2i", 0.1994, 0.2526, 0.4526], ["C", "2i", 0.2258, 0.4543, 0.4694], ["C", "2i", 0.2522, 0.1663, 0.5693], ["C", "2i", 0.3069, 0.5704, 0.6047], ["C", "2i", 0.3263, 0.285, 0.7023], ["C", "2i", 0.3556, 0.4871, 0.7221], ["H", "2i", -0.0051, 0.5191, 0.131], ["H", "2i", 0.0481, 0.6972, 0.8005], ["H", "2i", 0.1371, 0.1602, 0.3489], ["H", "2i", 0.1913, 0.3806, 0.1641], ["H", "2i", 0.2327, 0.0099, 0.5554], ["H", "2i", 0.3274, 0.7267, 0.6165], ["H", "2i", 0.4131, 0.576, 0.8273], ["O", "2i", 0.2032, 0.7312, 0.3672], ["O", "2i", 0.3171, 0.9718, 0.8126], ["O", "2i", 0.3079, 0.2835, 0.9566], ["N", "2i", 0.1571, 0.9792, 0.1326], ["N", "2i", 0.2577, 0.8755, 0.1114], ["N", "2i", 0.3516, 0.7509, 0.0787], ["S", "2i", 0.3789, 0.1806, 0.8527]], "relaxed_in": "r²SCAN+rVV10", "starting_structure": "a measured one from the Crystallography Open Database"}, "values": {"mean_charges_e": {"C": 0.08, "H": 0.09, "O": -1.3, "N": -0.15, "S": 3.03}, "charges_of_unlike_sites_e": {"C1": -0.07, "C2": 1.02, "C3": -0.02, "C4": -0.03, "C5": 0.01, "C6": -0.02, "C7": -0.21, "C8": -0.01, "H1": 0.06, "H2": 0.07, "H3": 0.1, "H4": 0.08, "H5": 0.12, "H6": 0.1, "H7": 0.12, "O1": -1.19, "O2": -1.37, "O3": -1.36, "N1": 0.18, "N2": -0.15, "N3": -0.47}, "mean_basin_volumes_Å3": {"C": 10.0, "H": 5.8, "O": 18.0, "N": 13.6, "S": 6.2}}, "ground_state": {"method": "r²SCAN+rVV10", "program": "our DFT code", "energy_above_hull_meV_per_atom": 363, "magnetic_order": "none"}, "notes_on_the_results": {"notes": ["The remaining notes are on the crystal's structure and ground state.", "Its volume ends 8% smaller than in the measured structure from which it began. The calculation leaves out thermal and zero-point expansion."]}, "run_times": {"this_property": ["Our DFT code, r²SCAN+rVV10 single point with Bader charges (44 atoms, 120 k-points): 33 s on 16 vCPUs (Intel Xeon)."]}}